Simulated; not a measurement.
{"property": "capture of carriers at a defect's level", "host": "β-Ga₂O₃", "formula": "Ga2O3", "space_group": "C2/m", "defect": "N on a site of O next to N on a site of O", "symbol": "N_O–N_O", "level": "(-1/-2)", "lies_on": "site 2 of O's 3 kinds (4 Ga at a mean 2.01 Å in the crystal) and site 2 of O's 3 kinds (4 Ga at a mean 2.01 Å in the crystal)", "method": "Every value is calculated by DFT, and not measured, in our plane-wave PAW DFT code. Each is under its method's name: the screened hybrid HSE06; DD-r²SCAN, which is r²SCAN with a share of 1/ε∞ = 0.265 of unscreened exact exchange; the middle-range hybrid HISS; or plain r²SCAN, whose gap is too narrow. The cell has 170 sites, on r²SCAN's lattice, with one mean-value k-point and smooth cutoffs centred on 510 eV (HSE06 and HISS) and 540 eV (DD-r²SCAN and r²SCAN). Each charge's start came from a search of many sites, shapes and spins in r²SCAN and HSE06, on an earlier build. HSE06 relaxed those starts. To find two states that a downhill path joins, one charge's structure is then given the other charge and relaxed. Each method relaxed both states at those spins, and followed each along the line through the minima, with closed shells kept unpolarised. Lower electronic states were searched for at both minima's structures, and not at the other points. The points take a looser SCF tolerance than the default, which moved a test's energy by under 0.2 meV. Where the carrier leaves its orbital on the defect, the difference of the two curves is extended as a straight line. Levels have Kumagai and Oba's correction (Phys. Rev. B 89, 195205), and count from that method's own band edges. The ions beyond the cell are added, as a second vibration that a point charge displaces, to the relaxation energies, Huang–Rhys factors, light, barriers and cross-sections. Cross-sections follow Alkauskas, Yan and Van de Walle (Phys. Rev. B 90, 075202), on each method's anharmonic curves. All take HSE06's electron–phonon coupling with the bands within 26 meV of the edge, uncorrected for the cell's charge, and a point charge's Sommerfeld factor at HSE06's harmonic mean mass. That analysis is by our own code. There is no spin–orbit coupling, dispersion term, vibrational entropy or narrowing of the gap by vibrations.", "lab_check": {"result": "This kind missed most of the marks that were set before it was compared with measurements. Only its levels passed. The figures are HSE06's, mostly for Si, Ge and GaN, and no gate oxide or silicon nitride was checked.", "levels": "Passed in HSE06 and DD-r²SCAN, and missed in the other two. 55 of 57 were found, and missed by 0.13 eV on average (10% of the gap), and by up to 0.67. DD-r²SCAN's missed by 0.13, HISS's by 0.18 and r²SCAN's by 0.28. Differences within a host missed by 0.14 eV, which is 90% of their mean size, though those over 0.2 eV had the right sign in 93% of pairs. The only three in oxides (Ga₂O₃ and ZnO) were all about 0.4 eV too shallow (34 to 71% of their depth). HSE06's gaps of GaN and AlN are 8% too narrow, and the other hybrids' 5 to 16% too wide. Oxides' gaps may be further off.", "relaxation_energies": "Missed. 20 were too large by 0.17 eV on average (53% of the measured mean), as an offset and not a factor, and the other hybrids' were larger still. In GaN about 0.07 eV of that comes from how the measured ones are defined. Changes within a host were good to 28%, and those over 0.1 eV had the right sign in 96% of pairs. Ten phonon energies were 37% too low, largely as they leave out the ions beyond the cell.", "light": "Missed. All 16 energies were too low, by 0.45 eV on average (17%; DD-r²SCAN's missed by 12% and HISS's by 11%) and by up to 1.3 in ZnO, though changes over 0.2 eV within a host all had the right sign. Ten widths in GaN were within 11% on average, but their order was unreliable.", "cross_sections": "Missed badly. 30 of 44 got a value. The 16 that release under three times their relaxation energy were off by a median factor of 10, and by up to 10⁵. The other 14 were off by a median factor of about 6,000, and by up to 10¹⁰ or more, nearly all too low, as were all 7 at attractive centres.", "barriers": "Missed. The cross-sections' own had a value for only 11, which missed by 0.02 eV on average, or as much as their size. Of the 16 classical barriers on the curves, 8 were under 0.1 eV, and the rest were 0.12 to 2.3 eV. So a high barrier or a small cross-section here doesn't show that the real capture is slow."}, "known_error": "A random sample, of 69 levels of 25 defects, was repeated in HSE06 in a cell about twice as large, at one k-point. In gaps over 2 eV the levels moved by 0.3% of the gap on average, the relaxation energies by 1.5% of their mean and the barriers by 5% of theirs. In narrower gaps those were 1.3%, 7% and 27%, the last mostly in a few cases. Cross-sections typically moved under twofold, but at worst by over 10⁵ (in Ge). By the later, fuller set of those repeats, about one in nine distances between the minima, and one in seven Huang–Rhys factors, moved by 10% or more. Searching 26 crossings in all coordinates changed their barriers by about 20% of their mean, and lowered 5 by over 0.1 eV. In a small cell, VASP's HSE06 repeated 172 sums of the two relaxation energies to 0.3% of their mean in the wider gaps, and to 0.5% in the narrower. In one more it ended in another electronic state, and was 55% higher. A barrier that rests on an extended curve is rough. Searching 61 defects again, with three times the random moves, found a lower state at 7 of their 183 stable charges (4%).", "definitions": "Q is the mass-weighted distance along the straight line from the higher charge's minimum (x = 0) to the lower's (x = 1). A charge's relaxation energy is its energy at the other's structure above its own minimum. Its phonon energy is from the cell's curvature along Q about that minimum, and its Huang–Rhys factor counts the phonons in its relaxation. A barrier on the curves is the least classical energy at which the two states meet, with the carrier at its band's edge. Tunnelling or a crossing off the line can make a real activation energy far lower, and a repulsive centre's field adds to it. Marcus's is (released − λ)²/4λ, for the mean relaxation energy λ, where the two are within twofold. A capture is inverted if it releases more than the final charge's relaxation energy. Light's energies are vertical ones, between the level and that band's edge. They're given where they lie in the gap and both charges keep the carrier on the defect, and don't show that it glows. A width is at half height, for a Gaussian. It takes one vibration along the line for all those in the cell, and so is narrower than they would give wherever soft and stiff ones both take part. A cross-section is for direct capture by many phonons alone, into one final structure, and is the coefficient over √(3kT/m), with the density-of-states mass. It leaves out capture through excited or hydrogen-like states, other vibrations, Auger capture and light, so a real one can be far larger. The carrier is taken to be in its band, though many oxides trap holes by themselves. A host's atom between the sites, with an empty site beside it, has sometimes just swung aside by about 1 Å, with its bonds whole. A small v is a vacancy.", "notes_with_values_in_HSE06_unless_they_name_another_method": ["In this host HSE06 traps a hole with no defect, about 0.24 eV from its band's edge. So a defect binds one only by as much as its level is deeper than that.", "Some of these results are doubtful; see the notes after them."], "band_gap_eV": {"HSE06": 4.21, "DD-r²SCAN": 5.54, "HISS": 5.39, "r²SCAN": 3.02}, "level_above_valence_band_eV": {"HSE06": 2.32, "DD-r²SCAN": 3.17, "HISS": 3.04, "r²SCAN": 1.55}, "distance_between_the_minima_u½Å": {"HSE06": 2.83, "DD-r²SCAN": 3.08, "HISS": 3.2, "r²SCAN": 2.22}, "longest_move_of_an_atom_Å": {"HSE06": 0.24, "DD-r²SCAN": 0.26, "HISS": 0.27, "r²SCAN": 0.18}, "part_of_each_relaxation_energy_from_ions_beyond_the_cell_eV": 0.3, "states": [{"charge": -1, "net_spin_μB": 1, "structure_in_HSE06": "One N lies on a 4-fold site of O, with 4 Ga at 1.86 to 2.00 Å. One N lies on a 4-fold site of O, with 4 Ga at 1.88 to 2.42 Å. Those two atoms are 3.19 Å apart.", "relaxation_energy_eV": {"HSE06": 0.94, "DD-r²SCAN": 1.14, "HISS": 1.24, "r²SCAN": 0.74}, "phonon_energy_meV": {"HSE06": 29, "DD-r²SCAN": 30, "HISS": 30, "r²SCAN": 29}, "Huang_Rhys_factor": {"HSE06": 26.0, "DD-r²SCAN": 32.0, "HISS": 35.0, "r²SCAN": 19.0}}, {"charge": -2, "net_spin_μB": 0, "structure_in_HSE06": "One N lies on a 4-fold site of O, with 4 Ga at 1.84 to 1.99 Å. One N lies on a 4-fold site of O, with 4 Ga at 1.84 to 2.00 Å. Those two atoms are 3.10 Å apart.", "relaxation_energy_eV": {"HSE06": 1.4, "DD-r²SCAN": 1.56, "HISS": 1.63, "r²SCAN": 1.04}, "phonon_energy_meV": {"HSE06": 40, "DD-r²SCAN": 40, "HISS": 40, "r²SCAN": 38}, "Huang_Rhys_factor": {"HSE06": 31.0, "DD-r²SCAN": 35.0, "HISS": 37.0, "r²SCAN": 23.0}}], "electron_capture": {"reaction": "N_O–N_O(-1) + e⁻ → N_O–N_O(-2)", "centre": "repulsive", "energy_released_eV": {"HSE06": 1.89, "DD-r²SCAN": 2.38, "HISS": 2.35, "r²SCAN": 1.47}, "barrier_on_the_curves_eV": {"HSE06": 0.04, "HISS": 0.09, "r²SCAN": 0.03}, "Marcus's_barrier_eV": {"HSE06": 0.11, "DD-r²SCAN": 0.19, "HISS": 0.15, "r²SCAN": 0.09}, "emitted_light_eV": {"HSE06": 0.49, "DD-r²SCAN": 0.81, "HISS": 0.72, "r²SCAN": 0.42}, "its_width_at_0_K_eV": {"DD-r²SCAN": 0.57, "HISS": 0.58}, "absorbed_light_that_frees_the_carrier_eV": {"HSE06": 2.83, "DD-r²SCAN": 3.52, "HISS": 3.59, "r²SCAN": 2.21}, "doubts_on_the_cross_section": "With the coupling at N_O–N_O(-1) instead, HSE06 gives 3.4e-20 cm².", "direct_multiphonon_cross_section_at_300_K_cm²": {"HSE06": 3.9e-18, "DD-r²SCAN": 5.9e-19, "HISS": 1.3e-18, "r²SCAN": 3.3e-18}, "its_range_among_the_hybrids_in_decades": 0.8, "in_HSE06": {"coupling_eV_per_u½Å": 0.0069, "coupling_taken_at": "N_O–N_O(-2)", "Sommerfeld_factor_at_300_K": 0.029, "coefficient_at_300_K_cm³_per_s": 8.8e-11, "cross_section_cm²": {"150 K": 1e-18, "450 K": 7.3e-18}, "its_activation_energy_near_300_K_eV": 0.04}}, "hole_capture": {"reaction": "N_O–N_O(-2) + h⁺ → N_O–N_O(-1)", "centre": "attractive", "energy_released_eV": {"HSE06": 2.32, "DD-r²SCAN": 3.17, "HISS": 3.04, "r²SCAN": 1.55}, "barrier_on_the_curves_eV": {"DD-r²SCAN": "not found, as the level stops moving", "HISS": "not found, as the level stops moving"}, "Marcus's_barrier_eV": {"HSE06": 0.28, "DD-r²SCAN": 0.61, "HISS": 0.45, "r²SCAN": 0.12}, "emitted_light_eV": {"HSE06": 1.38, "DD-r²SCAN": 2.02, "HISS": 1.8, "r²SCAN": 0.82}, "its_width_at_0_K_eV": {"HSE06": 0.42, "DD-r²SCAN": 0.43, "HISS": 0.43, "r²SCAN": 0.42}, "absorbed_light_that_frees_the_carrier_eV": {"HSE06": 3.72, "DD-r²SCAN": 4.73, "HISS": 4.67, "r²SCAN": 2.6}, "doubts_on_the_cross_section": "An attractive centre often captures much faster through its hydrogen-like states.", "direct_multiphonon_cross_section_at_300_K_cm²": {"HSE06": 5.6e-20, "r²SCAN": 7.4e-16}, "in_HSE06": {"coupling_eV_per_u½Å": 0.018, "coupling_taken_at": "N_O–N_O(-1)", "Sommerfeld_factor_at_300_K": 56.0, "coefficient_at_300_K_cm³_per_s": 3.4e-13, "cross_section_cm²": {"150 K": 4.5e-20, "450 K": 1.5e-19}, "its_activation_energy_near_300_K_eV": 0.04}}, "agreement_between_methods": {"the_level_lies": {"in the gap's upper half": "HSE06, DD-r²SCAN, HISS and r²SCAN"}, "the_lower_barrier_on_the_curves_is": {"the electron's": "HSE06 and r²SCAN"}, "the_electron's_capture_is": {"inverted": "HSE06, DD-r²SCAN, HISS and r²SCAN"}, "the_hole's_capture_is": {"inverted": "HSE06, DD-r²SCAN, HISS and r²SCAN"}, "range_of_λ_among_the_hybrids_as_percent_of_its_mean": 20}, "atoms_in_HSE06": {"orbital_that_takes_the_carrier": "By Löwdin's projections at x = 0.5 and one k-point, which can make like atoms differ, it has 57% on N2 (mostly p) and 14% on N1 (mostly p), and 1% on the half of the atoms that is furthest from the defect.", "bonds_and_near_distances_that_change_most_Å_from_-1_to_-2": ["Ga5–N2 2.419 → 1.996", "O1–Ga5 1.908 → 2.048", "Ga5–O3 1.951 → 2.044", "Ga3–O2 2.160 → 2.088", "O4–Ga6 2.108 → 2.172", "Ga7–N2 2.001 → 1.947"], "columns": "atom | place at x = 0, in Å from the defect's middle | move to x = 1, in Å | moments at x = 0 and 1, in μB | Bader charges likewise", "nearest_atoms": ["N1 | -0.01 -1.59 0.09 | 0.01 -0.06 -0.02 | 0.06 0.00 | -1.63 -1.66", "N2 | 0.01 1.59 -0.09 | 0.00 -0.15 0.14 | 0.70 0.00 | -1.23 -1.66", "Ga2 | 1.43 1.43 -1.30 | -0.09 -0.01 0.09 | 0.03 0.00 | 1.91 1.89", "Ga3 | -1.80 -1.62 -0.67 | 0.00 0.01 0.01 | 0.00 0.00 | 1.99 1.99", "Ga4 | -1.87 1.40 -0.66 | 0.08 0.01 0.00 | 0.02 0.00 | 2.01 1.99", "Ga5 | -0.18 -0.23 1.50 | 0.07 0.13 -0.19 | 0.03 0.00 | 1.95 1.95", "Ga6 | -0.13 -3.10 1.39 | 0.00 0.04 0.01 | 0.01 0.00 | 2.00 1.99", "Ga7 | -0.12 2.91 1.42 | -0.01 -0.05 -0.03 | 0.02 0.00 | 2.01 1.98", "O1 | -0.54 -1.67 2.69 | 0.02 0.07 -0.05 | 0.00 0.00 | -1.35 -1.35", "O2 | -2.07 -0.05 0.78 | -0.04 -0.05 -0.04 | 0.01 0.00 | -1.35 -1.36", "O3 | -0.46 1.37 2.58 | -0.06 0.03 0.05 | 0.02 0.00 | -1.33 -1.35", "O4 | 0.03 -4.70 0.02 | -0.01 -0.03 0.00 | 0.00 0.00 | -1.35 -1.35"]}, "curves_in_HSE06": {"columns": "x | Q in u½Å | the cell's energy in eV above its own minimum, of N_O–N_O(-1) | of N_O–N_O(-2). Brackets mark a point that the curve leaves out, as one charge's electrons are changing their state there or before it, and a dash one that wasn't obtained.", "points": ["-1.70 | -4.81 | 2.610 | (6.175)", "-1.27 | -3.58 | 1.409 | 4.587", "-0.85 | -2.39 | 0.611 | 3.220", "-0.43 | -1.22 | 0.154 | 2.073", "0.00 | 0.00 | 0.000 | 1.105", "0.25 | 0.71 | 0.048 | 0.662", "0.50 | 1.41 | 0.182 | 0.316", "0.75 | 2.12 | 0.385 | 0.086", "1.00 | 2.83 | 0.640 | 0.000", "1.33 | 3.75 | 1.101 | 0.185", "1.57 | 4.45 | 1.673 | 0.645", "1.81 | 5.11 | (2.540) | 1.453", "2.02 | 5.72 | – | 2.664"]}, "host_crystal": {"primitive_cell_Å": ["0.0000 3.0398 0.0000", "-1.3888 0.0000 5.6410", "6.1283 -1.5199 0.0022"], "supercell_matrix": [[-2, -2, -1], [-4, 1, 0], [1, -1, -2]], "nearest_image_Å": 12.6, "means_over_directions_in_r²SCAN": {"optical_permittivity": 3.78, "static_permittivity": 11.0, "mean_longitudinal_optical_phonon_meV": 80}, "masses_of_one_band_and_valley_in_HSE06": {"electron": {"density_of_states": 0.27, "harmonic_mean": 0.27}, "hole": {"density_of_states": 3.7, "harmonic_mean": 3.6}}}, "notes_on_the_results": {"notes_with_values_in_HSE06_unless_they_name_another_method": ["This N_O–N_O(-1) lies 0.72 eV above the lowest that was found at that charge, which lies on site 3 of O's 3 kinds (3 Ga at a mean 1.87 Å in the crystal) and site 3 of O's 3 kinds (3 Ga at a mean 1.87 Å in the crystal). The level between the two charges' lowest states, which needs a change of site, is at 3.04 eV from the valence band's edge.", "N_O–N_O(-1) is never the lowest charge (a negative U), by at least 0.62 eV: 0 and -2 are equal at 3.66 eV from the valence band's edge, though their lowest states and its own aren't all on one kind of site.", "In the search for starts this pair at -2 lay above its separated parts at every Fermi level, so there it isn't bound, and would last only while they can't move.", "In DD-r²SCAN and HISS the level stops moving along the line before it reaches the valence band. An excited state, which an extended curve may follow, or other motions could still take it there, so this doesn't show that holes are captured slowly.", "In DD-r²SCAN and HISS the carrier moves to other atoms on the way to the valence band, and the curves follow it. Its first orbital might still reach the band."]}, "run_times": ["HSE06 relaxation and search for lower electronic states in our DFT code, 4 runs (170 atoms): 21 to 37 s each on one H100.", "HSE06 in our DFT code: both charges' relaxations, the points of both curves, and the searches for lower electronic states (170 atoms): 200 s on one H100.", "HSE06 relaxation of the perfect supercell, and band edges in the primitive cell, in our DFT code (170 atoms): 19 s on one H200.", "HSE06 electron–phonon couplings with the band edges in our DFT code (170 atoms): 161 s on one H100.", "DD-r²SCAN in our DFT code: both charges' relaxations, the points of both curves, and the searches for lower electronic states (170 atoms): 337 s on one H100.", "DD-r²SCAN relaxation of the perfect supercell, and band edges in the primitive cell, in our DFT code (170 atoms): 17 s on one H200.", "HISS in our DFT code: both charges' relaxations, the points of both curves, and the searches for lower electronic states (170 atoms): 259 s on one H100.", "HISS relaxation of the perfect supercell, and band edges in the primitive cell, in our DFT code (170 atoms): 51 s on one H200.", "r²SCAN in our DFT code: both charges' relaxations, the points of both curves, and the searches for lower electronic states (170 atoms): 838 s on 32 vCPUs (Intel Xeon 6975P-C).", "r²SCAN relaxation of the perfect supercell, and band edges in the primitive cell, in our DFT code (170 atoms): 20 s on 32 vCPUs (AMD EPYC)."]}